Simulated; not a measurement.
{"formula": "MgBeO2", "space_group": "Pna2_1", "property": "point defect", "of": {"defect": "Li on Mg's site"}, "method": {"name": "r²SCAN supercell at one k-point, searched from several starting structures in PBEsol, relaxed in VASP, given its energies by single points in our DFT code, corrected for its size, and set against HSE06's band edges", "program": "VASP 6.6.1 for the supercells' structures, with our DFT code for their energies, our DFT code for the band edges and the permittivity, and pydefect 0.10.1 for the correction", "known_error": "Twenty-four acceptors' levels were 0.26 eV from measured ones on average, and mostly too deep, and localised holes were up to 0.8 eV too deep; formation energies were 0.5 eV off for Schottky and Frenkel pairs, nearly all in halides, and a like calculation of neutral oxygen vacancies was 0.8 eV off. All those tests but the oxygen vacancies' had VASP's energies for the supercells, and not our DFT code's. The cells weren't relaxed again in our DFT code, which would usually change the energies only slightly. A capture's relaxation and emission peak are more sensitive to that."}, "notes": ["Charges from +3 to −1 were calculated, in a supercell of 128 atoms whose images lie 11.1 Å apart. There, at one mean-value k-point, away from Γ, VASP relaxed 16 defect structures with PBEsol, and then, with r²SCAN, the best at each charge that the defect held. A relaxation stops, often at its first step in the second functional, once it is predicted to gain under 4 meV more in the first or 8 meV in the second, and that gain is counted. One that runs out of steps may have up to 50 meV left. The size correction (after Kumagai and Oba) uses a static permittivity of 6.5 to 7.8 by axis.", "The remaining notes are on the crystal's structure and ground state.", "The gap in r²SCAN is typically 20 to 30% too narrow, by our tests."], "caution": "Some of these results are doubtful; see the notes after them.", "structure": {"cell": {"a": 5.135, "b": 6.017, "c": 4.679}, "sites": [["Mg", "4a", 0.099, 0.1213, 0], ["Be", "4a", 0.0703, 0.6247, 0.0152], ["O", "4a", 0.0468, 0.5982, 0.3634], ["O", "4a", 0.1083, 0.1504, 0.4261]], "relaxed_in": "r²SCAN", "starting_structure": "a calculated one from the Alexandria database"}, "values": {"host_band_gap_eV": 6.55, "stable_charges": [0, -1], "further_charges_may_be_stable": true, "transition_levels": [{"charges": "0/-1", "above_valence_band_eV": 1.85, "below_conduction_band_eV": 4.7, "kind": "hole localised at the defect"}], "formation_energy_with_fermi_level_at_valence_band_top_eV": {"+1": null, "0": 0.65, "-1": 2.5}, "formation_energy_with_fermi_level_in_mid_gap_eV": -0.78, "growth_for_these_energies": {"favours_the_defect": "most", "chemical_potentials_from_elements_at_0_K_eV": {"Li": -2.45, "Mg": -4.85}, "in_equilibrium_with": ["the phases into which the crystal would decompose, in its place", "O₂ gas at 1000 K and 1 bar", "solid BeO from the Materials Project", "solid MgO from the Materials Project", "solid Li₂BeO₂ from our own calculations"]}, "unpaired_electrons": {"0": 1, "-1": 0}, "capture_of_a_carrier": {"charge_before": 0, "captures": "electron", "zero_phonon_line_eV": 4.7, "relaxation_energy_eV": 1.49, "mean_phonon_energy_meV": 83, "huang_rhys_factor": 18.0, "classical_barrier_to_nonradiative_capture_eV": 1.74, "emission_peak_if_radiative_eV": 3.22, "emission_width_at_300_K_eV": 0.86}}, "ground_state": {"method": "r²SCAN", "program": "our DFT code", "energy_above_hull_meV_per_atom": 103, "magnetic_order": "none"}, "notes_on_the_results": {"notes": ["Aligned by the mean electrostatic potential, HSE06's valence-band top lies 0.84 eV below r²SCAN's, and its conduction-band bottom 0.15 eV above r²SCAN's, whose gap is 5.56 eV with the supercell's settings. Unless it is said below, a deep level stays put while those edges move, so its depth changes by that edge's shift.", "The formation energies and levels are from single points in our DFT code with r²SCAN, at the same k-point, on the structures that VASP relaxed: the perfect cell's and the defect's at charges of +2, +1, 0 and −1, and also as the trapped hole distorts it. The elements' energies are our DFT code's too, as the chemical potentials are. The structures, the spins, the orbitals that decide which states count and the relaxation that follows a capture are VASP's. So are r²SCAN's own gap and band edges above, and the energy by which the perfect crystal traps a carrier, which therefore compares only roughly with the energies here.", "At the level (0/−1) the hole is localised on a single O (one with 2 Be, 1 Li and 2 Mg neighbours). Its energy is taken from the orbital that it empties, in the distorted cell with that orbital filled, since r²SCAN would spread it out, and moves with the valence-band top from r²SCAN to HSE06. It isn't known whether the defect can turn positive, since no starting structure put a second hole into the first one's distortion.", "At a charge of −1, it has 4 O at 1.91 to 2.05 Å, where Mg had 4 O at 1.93 to 2.00 Å. At a charge of 0 the defect has the localised hole. 76% of its orbital is on one O, with 9% on another O nearby. The first O's 2 bonds to Be, of 1.65 Å, lengthen by between 0.08 and 0.11 Å, its 2 bonds to Mg, of 1.95 to 2.52 Å, lengthen by between 0.08 and 0.10 Å, and its bond to Li, of 2.04 Å, lengthens by 0.47 Å.", "At a charge of +1 it or the atoms near it can rearrange, but the best such structure that was found didn't come out stable: it has 4 O at 1.90 to 2.00 Å, where Mg had 4 O at 1.93 to 2.00 Å, and lies 0.3 Å off the site, and one O atom has moved 0.7 Å off its site, and two O have formed a bond of 1.55 Å.", "These energies put the crystal 103 meV per atom above its competing phases of other formulas, so it is taken as level with them, which narrows the chemical potentials' range or fixes them.", "At a charge of 0 the defect can capture an electron from the conduction-band bottom, which frees 4.70 eV. The atoms then move, by 1.9 amu^½ Å in mass-weighted distance, and give 1.49 eV to phonons, so the emission peaks at 3.22 eV. Of that relaxation, 0.40 eV is the correction for the cell's size, mostly for the ions' polarisation beyond it. The motion and its forces are only those within the cell. By the forces that set off that motion, the phonons' mean energy is 83 meV, and so the Huang–Rhys factor is 18. That makes the band 0.83 eV wide at half its height in the cold, and 0.86 eV at 300 K. The two states' parabolas cross 1.7 eV up, which is the classical barrier to capture without light. Any error in HSE06's gap passes into these energies. Stiff modes rule the phonons' mean energy, so the Huang–Rhys factor is a lower bound. In our tests in GaN, this method's emission peaks were 0.15 to 0.9 eV too low.", "By this method a hole also traps itself in the perfect crystal, by 0.82 eV, so no more than the rest of its depth binds it to the defect.", "O₂ is taken as no richer than at 1000 K and 1 bar, and all else is at 0 K. With the Fermi level less than 4.05 eV below the conduction-band bottom its energy is below zero, so it would form until it had pushed the Fermi level back. No growth is in equilibrium with so unstable a crystal. Its own atoms' chemical potentials are on average 0.10 eV higher than those that are used, and one element's may be many times that, which would shift the formation energies, but not the levels.", "Only the nearest neighbours are listed, so longer bonds may be left out. HSE06 often makes so wide a gap too narrow, by a few tenths of an eV or, in the widest, by over 2 eV, so levels may lie further from one edge or both than is given, and one just inside the true gap may be missed. The edges' error also passes into the formation energies of charged states, and of those with a shallow or localised carrier.", "With two or more holes, this defect may have a lower structure than the search found, since two O atoms can then bond, and not every pair was tried. So the values that this is likeliest to change aren't given, and the others are for the structures that were found."]}, "run_times": {"this_property": ["Our DFT code, r²SCAN single point (16 atoms, 72 k-points): 13 s on 4 vCPUs (Intel Xeon).", "Our DFT code, HSE06 single point with band energies (16 atoms, 36 k-points, bands at 1 k-point): 20 s on 16 vCPUs (Intel Xeon).", "Our DFT code, r²SCAN single point with band energies (16 atoms, 180 k-points, bands at 4 k-points): 17 s on 4 vCPUs (Intel Xeon).", "Our DFT code, r²SCAN DFPT Γ-point phonons, permittivity and Born charges with their ground state (16 atoms, 72 k-points, further k-points of its own for the field's response): 23 s on 16 vCPUs (AMD EPYC).", "pydefect, finite-size charge corrections, 26 runs: 2 to 3 s each on 4 vCPUs, summing to 62 s.", "Our DFT code, r²SCAN single point, 6 runs (128 atoms, 1 k-point): from 23 s (charged cell) to 55 s (spin-polarised) on 4 vCPUs (Intel Xeon), summing to 3.5 min.", "Our DFT code, r²SCAN single point with band energies (16 atoms, 180 k-points, bands at 18 k-points): 21 s on 4 vCPUs (Intel Xeon).", "Its runs, timed or not, include those on the perfect crystal, and any on an element, but not those behind its hull of competing phases."]}}